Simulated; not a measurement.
{"material": "amorphous SiO₂/largely crystalline HfO₂ with an oxide layer of 75% V and 25% Sn", "family": "dipole layers between amorphous silica and largely crystalline hafnia", "design": {"dopant": "Sn", "codopant": "V", "share": 75}, "added_cations_1e14_per_cm2": {"Sn": 1.81, "V": 5.44}, "method": "Learned potentials made this structure. NEP89 quenched the two films, and PET-MAD relaxed them, and then, with every mass set to 25 u, melted the middle of the stack at 5000 K, held it at 3200 K for 4.5 ps, cooled it to 1400 K in 9 ps and then to 100 K, and relaxed it. r²SCAN at 500 eV (PAW, Γ point, dipole correction) then relaxed it for up to 12 steps, towards 0.12 eV/Å. Atoms tagged 0 stayed where the potentials put them, and those tagged 2 moved as one body. The undoped stacks' and crystalline oxides' values were calculated beforehand in the DFT code, with the same PAW files. A threshold shift is the vacuum step of a blank, which is the same stack with a layer of HfO₂, less this stack's.", "check_against_measurements": "This method missed its check: for six elements, differences between mean shifts were 0.32 V off, where 0.25 was allowed and predicting no change gives 0.44. That supports a large change's direction, and not its size. The other quantities are unchecked. No measured shift was compared for Sn. No measured shift was compared for V.", "limits": "There is no silicon channel, gate metal or fixed charge, and the layer was put at the interface by hand. The potentials have no explicit long-range electrostatics. PET-MAD's energies favour large dipoles more than r²SCAN's do, so it probably exaggerates differences between layers. The slab's free faces can set its gap. The melt's height is fixed by an assumed volume for each oxide, which the added thickness mostly repeats.", "note": "This is one small glass. Its step scatters from glass to glass by 0.6 to 1.2 V, depending on the layer, so only the mean of many is a prediction. A state's shares are as the DFT code divides it among the atoms, and another division would give other shares.", "zero_of_the_shifts": "The blank only adds HfO₂ to HfO₂, which should shift nothing, yet its vacuum step lies 0.26 ± 0.05 V from that of the stack with no layer, for an unknown cause. So the zero of these shifts is unsure by about that much, and those from the blank were mostly more negative than the measured ones. This layer's mean shift is negative from the blank and positive from the stack with no layer, so the calculation doesn't show which way it moves a threshold.", "threshold_shift_of_all_cells_V": {"mean": -0.144, "standard_error": 0.078, "cells": 119, "mean_from_the_stack_with_no_layer": 0.134}, "left_out_of_the_mean_because": "the gap was under 0.2 eV", "r2SCAN": {"vacuum_step_hafnia_less_silica_eV": -2.583, "slab_gap_eV": 0.057, "highest_filled_state_shares": {"Si": 0.06, "O": 0.93, "Hf": 0.0, "V": 0.0, "Sn": 0.0}, "lowest_empty_state_shares": {"Si": 0.0, "O": 0.25, "Hf": 0.02, "V": 0.73, "Sn": 0.0}, "threshold_shift_V": 0.804, "largest_force_left_eV_per_angstrom": 0.117, "dopants": {"Sn": {"effective_coordination_number": 4.87, "oxygen_bond_angstrom": 2.005, "share_of_its_oxygens_on_Si": 0.44, "share_of_its_oxygens_on_Hf": 0.44}, "V": {"effective_coordination_number": 3.88, "oxygen_bond_angstrom": 1.729, "share_of_its_oxygens_on_Si": 0.09, "share_of_its_oxygens_on_Hf": 0.57}}, "Si_O_Si_bridges": 45, "oxygens_on_one_Si": 6, "O_O_bonds": 0}, "structure_from_the_learned_potentials": {"cell_angstrom": [10.5, 10.5, 30.0], "elements": "Si O O Si O O O O O O O O O O Si O O O O Si O Si O Si O O O Si O O Si O Si Si O O O O O Si O O Si Si Si Si Si O O O O O O Si Si O O O Si Si Si Si O O O O O O Si Si O O O O O Hf O O Hf Hf O O O Hf Hf O Hf O Hf O O Hf O O O O O O O O O O Hf Hf O Hf O Hf Hf Hf O O Hf O O O O O O O O Hf O O O O O O Hf O O Hf O Hf Hf O Hf O Hf Hf Hf O O O O O O O O V O O O O V O O O O V Sn O O V O O Sn O V V O", "tags": "011000001100101101111111010100100110011011101011111001101100001100000110122221121212221222111222221221211121111121112211121121211222111122212122111111111111111111111111111", "positions_angstrom": [[5.218, 5.362, 8.087], [1.061, 6.25, 11.962], [8.399, 3.905, 9.465], [4.324, 3.213, 6.198], [1.137, 1.319, 6.014], [6.629, 0.207, 6.217], [0.399, 10.289, 8.168], [4.559, 6.758, 7.528], [2.065, 2.622, 10.45], [8.861, 7.384, 18.973], [2.836, 3.386, 5.556], [2.194, 7.564, 6.744], [0.887, 8.138, 9.988], [7.838, 1.337, 8.334], [1.015, 2.951, 9.307], [9.48, 6.338, 10.185], [4.456, 1.588, 6.327], [9.127, 9.41, 9.938], [5.406, 6.39, 11.94], [8.92, 1.024, 13.336], [5.372, 5.33, 9.659], [4.379, 9.792, 9.597], [3.562, 0.22, 10.665], [6.676, 2.277, 11.834], [0.028, 6.51, 5.596], [8.339, 10.213, 12.529], [10.154, 7.907, 7.749], [0.119, 7.169, 11.058], [5.563, 3.87, 5.322], [4.366, 4.037, 7.621], [2.547, 3.303, 11.83], [4.326, 9.26, 6.376], [7.028, 4.199, 6.024], [9.553, 5.036, 9.232], [9.872, 8.144, 12.104], [3.38, 8.829, 8.74], [7.637, 2.713, 6.232], [5.174, 8.787, 10.619], [5.547, 1.151, 11.942], [1.472, 2.885, 6.293], [1.058, 5.731, 14.628], [7.423, 8.026, 11.388], [5.886, 7.942, 11.837], [0.607, 7.782, 6.426], [0.623, 5.224, 13.149], [0.201, 0.11, 6.547], [8.668, 9.033, 11.49], [6.135, 3.784, 11.674], [3.248, 2.098, 12.615], [10.247, 1.608, 12.838], [6.316, 0.19, 15.629], [1.792, 2.91, 7.884], [9.182, 0.542, 6.236], [5.123, 4.984, 11.214], [8.566, 2.274, 9.45], [9.522, 5.233, 7.645], [7.771, 1.825, 10.766], [8.633, 0.896, 14.965], [10.381, 8.952, 8.981], [7.81, 1.194, 6.732], [5.103, 0.162, 6.768], [3.623, 8.076, 7.315], [0.525, 4.464, 9.585], [7.505, 2.08, 13.242], [5.194, 0.178, 8.376], [0.514, 9.245, 5.712], [6.644, 5.122, 7.319], [0.252, 3.848, 5.82], [9.777, 5.136, 6.058], [3.986, 0.748, 12.162], [1.387, 3.878, 12.76], [8.309, 4.967, 5.336], [7.911, 6.699, 15.052], [5.486, 8.519, 22.853], [5.487, 5.8, 22.669], [1.989, 7.055, 24.25], [1.988, 5.801, 22.669], [3.683, 2.803, 17.823], [8.884, 6.01, 20.574], [5.484, 1.799, 24.242], [7.219, 10.085, 20.967], [3.734, 0.506, 24.607], [10.24, 0.546, 16.953], [7.235, 9.637, 23.139], [0.236, 4.392, 23.156], [1.983, 3.274, 22.86], [3.982, 8.532, 18.317], [7.232, 2.946, 24.676], [8.982, 1.799, 24.244], [8.985, 3.278, 22.863], [3.792, 7.126, 20.705], [8.223, 0.062, 16.805], [0.082, 6.584, 17.221], [7.235, 8.201, 24.672], [1.979, 0.551, 22.655], [8.99, 5.805, 22.675], [8.982, 0.552, 22.656], [1.988, 8.521, 22.852], [0.34, 6.969, 20.398], [0.233, 2.946, 24.678], [5.484, 0.548, 22.654], [7.698, 8.595, 17.122], [3.735, 4.389, 23.149], [2.012, 0.313, 20.45], [0.162, 4.563, 21.027], [5.492, 6.053, 20.52], [3.737, 8.203, 24.671], [2.204, 6.0, 20.592], [7.228, 3.592, 18.8], [0.111, 3.506, 19.284], [4.769, 2.4, 15.244], [3.838, 4.598, 21.098], [5.486, 7.053, 24.251], [2.186, 7.344, 18.775], [5.577, 7.354, 18.827], [2.551, 10.133, 18.559], [7.232, 0.505, 24.611], [3.739, 5.758, 24.624], [7.038, 5.191, 17.558], [6.004, 2.249, 19.731], [5.451, 9.882, 18.925], [3.736, 9.638, 23.135], [7.196, 7.26, 20.81], [9.244, 4.788, 15.928], [7.236, 5.758, 24.629], [9.077, 4.83, 18.914], [8.986, 8.524, 22.861], [0.244, 9.914, 21.034], [9.178, 0.67, 20.472], [5.486, 3.273, 22.857], [0.244, 5.758, 24.632], [1.982, 1.799, 24.243], [8.782, 2.483, 19.73], [5.364, 0.617, 20.534], [7.172, 8.652, 19.25], [2.595, 5.737, 16.896], [0.237, 9.639, 23.137], [0.231, 0.504, 24.612], [8.988, 7.056, 24.257], [8.41, 6.459, 17.079], [7.235, 4.392, 23.154], [0.602, 1.639, 19.889], [3.733, 2.947, 24.672], [0.24, 8.202, 24.671], [7.234, 4.68, 20.846], [1.32, 9.098, 16.029], [10.168, 2.034, 9.359], [8.41, 10.357, 18.839], [6.992, 4.126, 14.668], [1.289, 10.323, 17.016], [9.484, 5.044, 13.171], [0.664, 3.855, 17.404], [5.789, 8.447, 13.367], [3.778, 10.257, 13.423], [3.798, 3.452, 19.478], [5.154, 4.53, 19.087], [3.733, 9.894, 21.035], [3.622, 4.48, 11.491], [4.238, 8.694, 16.405], [1.28, 5.102, 16.304], [6.782, 2.209, 15.239], [2.47, 0.967, 16.185], [2.337, 3.63, 15.488], [3.309, 2.468, 16.129], [7.444, 2.116, 17.169], [0.298, 9.16, 18.428], [4.981, 9.501, 14.774], [3.505, 1.912, 20.364], [0.43, 7.563, 18.656], [8.372, 5.149, 14.561], [2.214, 4.277, 19.388]]}, "structure_after_r2SCAN": {"cell_angstrom": [10.5, 10.5, 30.0], "elements": "Si O O Si O O O O O O O O O O Si O O O O Si O Si O Si O O O Si O O Si O Si Si O O O O O Si O O Si Si Si Si Si O O O O O O Si Si O O O Si Si Si Si O O O O O O Si Si O O O O O Hf O O Hf Hf O O O Hf Hf O Hf O Hf O O Hf O O O O O O O O O O Hf Hf O Hf O Hf Hf Hf O O Hf O O O O O O O O Hf O O O O O O Hf O O Hf O Hf Hf O Hf O Hf Hf Hf O O O O O O O O V O O O O V O O O O V Sn O O V O O Sn O V V O", "tags": "011000001100101101111111010100100110011011101011111001101100001100000110122221121212221222111222221221211121111121112211121121211222111122212122111111111111111111111111111", "positions_angstrom": [[5.218, 5.362, 8.087], [1.308, 6.3, 11.785], [8.44, 3.896, 9.483], [4.324, 3.213, 6.198], [1.137, 1.319, 6.014], [6.629, 0.207, 6.217], [0.399, 10.289, 8.168], [4.559, 6.758, 7.528], [2.131, 2.572, 10.413], [9.464, 7.594, 18.77], [2.836, 3.386, 5.556], [2.194, 7.564, 6.744], [0.949, 8.187, 9.941], [7.838, 1.337, 8.334], [1.043, 2.923, 9.307], [9.57, 6.339, 10.166], [4.456, 1.588, 6.327], [9.152, 9.394, 9.957], [5.466, 6.375, 11.944], [9.146, 1.097, 13.093], [5.41, 5.344, 9.652], [4.423, 9.76, 9.586], [3.665, 0.169, 10.715], [6.758, 2.295, 11.783], [0.028, 6.51, 5.596], [8.481, 10.188, 12.556], [10.154, 7.907, 7.749], [0.232, 7.177, 10.986], [5.563, 3.87, 5.322], [4.366, 4.037, 7.621], [2.627, 3.244, 11.783], [4.326, 9.26, 6.376], [7.028, 4.199, 6.024], [9.597, 5.02, 9.226], [9.986, 8.101, 12.087], [3.38, 8.829, 8.74], [7.637, 2.713, 6.232], [5.276, 8.749, 10.569], [5.642, 1.177, 11.993], [1.472, 2.885, 6.293], [1.426, 5.871, 14.42], [7.526, 7.98, 11.403], [5.975, 7.917, 11.798], [0.607, 7.782, 6.426], [0.888, 5.315, 12.992], [0.201, 0.11, 6.547], [8.762, 8.994, 11.509], [6.223, 3.797, 11.638], [3.294, 2.057, 12.621], [10.388, 1.631, 12.381], [6.746, 0.303, 15.491], [1.792, 2.91, 7.884], [9.182, 0.542, 6.236], [5.185, 4.979, 11.198], [8.605, 2.265, 9.42], [9.522, 5.233, 7.645], [7.804, 1.77, 10.715], [9.054, 1.141, 14.767], [10.381, 8.952, 8.981], [7.81, 1.194, 6.732], [5.103, 0.162, 6.768], [3.623, 8.076, 7.315], [0.557, 4.434, 9.601], [7.71, 2.139, 13.114], [5.194, 0.178, 8.376], [0.514, 9.245, 5.712], [6.644, 5.122, 7.319], [0.252, 3.848, 5.82], [9.777, 5.136, 6.058], [4.09, 0.736, 12.186], [1.489, 3.879, 12.706], [8.309, 4.967, 5.336], [8.26, 6.862, 14.934], [6.083, 8.774, 22.62], [6.084, 6.056, 22.436], [2.586, 7.31, 24.018], [2.585, 6.056, 22.436], [4.219, 3.039, 17.582], [9.48, 6.219, 20.347], [6.081, 2.054, 24.009], [7.82, 10.328, 20.751], [4.331, 0.762, 24.374], [10.768, 0.553, 16.574], [7.832, 9.892, 22.906], [0.833, 4.647, 22.924], [2.58, 3.53, 22.627], [4.536, 8.687, 18.313], [7.829, 3.202, 24.443], [9.58, 2.055, 24.012], [9.582, 3.533, 22.631], [4.378, 7.365, 20.363], [8.74, 0.219, 16.571], [0.621, 6.761, 16.99], [7.832, 8.456, 24.44], [2.576, 0.806, 22.423], [9.586, 6.061, 22.442], [9.579, 0.808, 22.423], [2.584, 8.777, 22.62], [0.918, 7.177, 20.187], [0.83, 3.201, 24.445], [6.081, 0.804, 22.422], [8.277, 8.777, 16.933], [4.332, 4.644, 22.916], [2.584, 0.546, 20.206], [0.764, 4.775, 20.803], [6.113, 6.269, 20.279], [4.334, 8.458, 24.438], [2.777, 6.202, 20.342], [7.793, 3.77, 18.582], [0.688, 3.712, 19.055], [5.196, 2.523, 15.0], [4.419, 4.845, 20.862], [6.083, 7.308, 24.019], [2.712, 7.468, 18.533], [6.231, 7.554, 18.632], [3.104, 10.285, 18.378], [7.829, 0.76, 24.379], [4.336, 6.013, 24.391], [7.581, 5.416, 17.448], [6.508, 2.5, 19.522], [6.048, 10.085, 18.75], [4.333, 9.893, 22.902], [7.813, 7.483, 20.618], [9.658, 4.963, 15.741], [7.834, 6.013, 24.396], [9.666, 5.041, 18.695], [9.584, 8.779, 22.628], [0.833, 10.149, 20.813], [9.761, 0.885, 20.231], [6.083, 3.529, 22.624], [0.841, 6.014, 24.399], [2.579, 2.054, 24.01], [9.353, 2.709, 19.544], [5.942, 0.841, 20.309], [7.769, 8.873, 19.046], [3.119, 5.912, 16.595], [0.834, 9.895, 22.904], [0.828, 0.76, 24.379], [9.586, 7.312, 24.024], [8.947, 6.642, 16.885], [7.832, 4.647, 22.921], [1.163, 1.814, 19.551], [4.33, 3.202, 24.44], [0.837, 8.458, 24.438], [7.815, 4.898, 20.636], [1.978, 9.172, 15.819], [10.196, 2.015, 9.311], [8.985, 10.591, 18.604], [7.347, 4.248, 14.595], [1.838, 10.405, 16.786], [9.746, 5.212, 13.029], [1.183, 4.023, 17.169], [5.918, 8.432, 13.331], [3.976, 10.294, 13.501], [4.384, 3.654, 19.238], [5.724, 4.739, 18.868], [4.315, 10.108, 20.798], [3.708, 4.419, 11.468], [4.753, 8.811, 16.412], [1.786, 5.265, 16.061], [7.198, 2.315, 15.096], [2.975, 1.138, 16.042], [2.791, 3.778, 15.207], [3.767, 2.652, 15.909], [7.919, 2.303, 17.002], [0.873, 9.353, 18.22], [5.332, 9.613, 14.725], [4.074, 2.123, 20.139], [0.97, 7.741, 18.425], [8.684, 5.305, 14.428], [2.78, 4.47, 19.169]]}, "run_times": ["melt and quench of 2 cells with the learned potential PET-MAD, 64 runs (171 atoms): 2,137 to 6,844 s each on 4 vCPUs (AMD EPYC, Intel Xeon).", "r²SCAN relaxation, 128 runs (171 atoms): 112 to 1,856 s each on 16 vCPUs (AMD EPYC, Intel Xeon).", "HSE06 single point, 4 runs (171 atoms): 634 to 1,281 s each on 16 vCPUs (AMD EPYC, Intel Xeon)."]}